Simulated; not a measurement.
{"formula": "C11H9N5S", "space_group": "P-1", "property": "band gap", "method": {"name": "HSE06, without phonons or spin–orbit coupling, but for the values that name the coupling", "program": "dft", "known_error": ""}, "notes": ["Coordinates of k are in the reciprocal axes of the conventional cell."], "values": {"band_gap_eV": 2.54, "gap_type": "direct", "valence_top_at": "zone-boundary point k = (−0.5, 0.5, 0.5)", "conduction_bottom_at": "zone-boundary point k = (−0.5, 0.5, 0.5)", "least_direct_gap_eV": 2.54, "band_gap_with_spin_orbit_eV": 2.54}, "structure": {"cell": {"a": 6.665, "b": 7.62, "c": 11.279, "alpha": 91.15, "beta": 94.48, "gamma": 104.72}, "sites": [["C", "2i", 0.1027, 0.3201, 0.1751], ["C", "2i", 0.1666, 0.5197, 0.1857], ["C", "2i", 0.2214, 0.2986, 0.5863], ["C", "2i", 0.2246, 0.1937, 0.6841], ["C", "2i", 0.2629, 0.8019, 0.2716], ["C", "2i", 0.2748, 0.4885, 0.5998], ["C", "2i", 0.275, 0.6022, 0.4973], ["C", "2i", 0.2777, 0.2778, 0.7982], ["C", "2i", 0.28, 0.1681, 0.8981], ["C", "2i", 0.3299, 0.4676, 0.8132], ["C", "2i", 0.3306, 0.5714, 0.7138], ["H", "2i", 0.0234, 0.7319, 0.7686], ["H", "2i", 0.0498, 0.2787, 0.0829], ["H", "2i", 0.1787, 0.2345, 0.4982], ["H", "2i", 0.1854, 0.0471, 0.6733], ["H", "2i", 0.2298, 0.2607, 0.2052], ["H", "2i", 0.2664, 0.9107, 0.1001], ["H", "2i", 0.3281, 0.7491, 0.5109], ["H", "2i", 0.3669, 0.5315, 0.9017], ["H", "2i", 0.3765, 0.7185, 0.7237], ["N", "2i", 0.1854, 0.6299, 0.0984], ["N", "2i", 0.2132, 0.5217, 0.3948], ["N", "2i", 0.2148, 0.6165, 0.2941], ["N", "2i", 0.2433, 0.7997, 0.152], ["N", "2i", 0.2822, 0.0768, 0.9786], ["S", "2i", 0.3252, 0.9834, 0.3647]], "relaxed_in": "r²SCAN+rVV10", "starting_structure": "a measured one from the Crystallography Open Database"}, "ground_state": {"method": "r²SCAN+rVV10", "program": "dft", "energy_above_hull_meV_per_atom": 277, "band_gap_eV": 1.76, "magnetic_order": "none"}, "notes_on_the_results": {"notes": ["The valence bands are as high at the zone-boundary point k = (0.5, −0.5, 0), to within 0.01 eV.", "The conduction bands are as low at the zone-boundary point k = (0, 0.5, 0), to within 0.01 eV.", "Spin–orbit coupling doesn't change the gap in r²SCAN on this structure, and so is taken not to change HSE06's.", "The remaining notes are on the crystal's structure and ground state.", "Its volume ends 6% smaller than in the measured structure from which it began. The calculation leaves out thermal and zero-point expansion."]}, "run_times": {"this_property": ["HSE06 single point with band energies (52 atoms, 18 k-points, bands at 8 k-points): 43 s on 32 vCPUs (Intel Xeon).", "r²SCAN single point, 2 runs (52 atoms): 6 s (18 k-points) and 20 s (80 k-points) on 16 vCPUs.", "r²SCAN single point with band energies, 2 runs (52 atoms, 18 k-points): 21 s (bands at 62 k-points) and 28 s (bands at 104 k-points) on 16 vCPUs (Intel Xeon).", "r²SCAN+SOC single point with band energies (52 atoms, 18 k-points, with a search for the band edges over many further k-points): 52 s on 16 vCPUs (Intel Xeon).", "Together these used 57 vCPU-minutes.", "Of these, the runs added for a study of the band edges with spin–orbit coupling (methods run: r²SCAN, r²SCAN+SOC) used 34 vCPU-minutes.", "A calculation may also rest on runs that weren't added for it."]}}